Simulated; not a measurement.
{"material": "amorphous SrTiO₃", "defect": "interstitial Al", "method": "These results are calculated by density functional theory, in the hybrid HSE06 unless a key names another functional. The film is modelled by 6 periodic cells, with no surface, which were chosen from 8 for a low energy and a wide gap. First the learned potential PET-MAD-S 1.6 quenched them from the melt at about 60 K/ps, with springs to keep hot anions from pairing. r²SCAN then aged each by keeping whichever of over 100 local disturbances lowered it, and r²SCAN+rVV10 relaxed it to zero stress. Plain r²SCAN then relaxed its atoms once more. Each site is a random hollow of a cell. The film only relaxes about the defect, and isn't melted or annealed with it, so an impurity that was there during growth may be bonded otherwise. The search can move the defect by a bond or more, and to another place at each charge. Our plane-wave PAW DFT code relaxed each charge at fixed volume and spin, first in r²SCAN (500 eV) from distorted starts and from the neighbouring charges' structures, and then in HSE06 (450 eV) from the best of those, at Γ. Spin–orbit coupling and zero-point motion are left out. Charged cells have Kumagai and Oba's correction, and vertical levels that of Gake et al., both in our own code, with the film's dielectric constants from perturbation theory in r²SCAN, at Γ in one to three of its cells.", "known_error": "In our tests, mostly on vacancies, H and main-group guests in oxides and nitrides, a site's thermodynamic level in HSE06 moved by 0.05 eV in VASP at the same structures (root mean square), by 0.2 in a cell four times as large, and by 0.2 with 60% more starts, which moved a mean of six sites by 0.1. Most hardly moved, and a few by 1 eV or more. Those starts moved HSE06's vertical levels by 0.4 eV, and formation energies in both HSE06 and r²SCAN by 0.2, apart from two sites in Si₃N₄. Where we compared them, HSE06's gaps of such cells lay from about 1.5 eV under measured ones (SiO₂ and AlN) to about 1 over (Nb₂O₅), so whether a level near an edge is in a real film's gap isn't settled.", "check_against_measurements": "In HSE06, eleven vertical levels in amorphous oxides were 0.9 eV from measured absorption, photoemission and detrapping energies (root mean square), which misses our bar of 0.6, though an absorption also has the attraction that these leave out. The error in a change was 1.2 eV, against 2.1 for predicting none. HSE06's thermodynamic levels in two silicate glasses failed against redox potentials in melts: under 80% of pairs were in order, and changes were worse than predicting none. A melt compensates each charge and these cells don't, and the errors follow the defect's charge, by about 1 eV for each unit.", "definitions": "A level is the Fermi level at which two relaxed charges are equal in energy, whatever barrier lies between them. A vertical level keeps the atoms of its first charge, and has no attraction between electron and hole. Each method's edges are its own highest filled and lowest empty levels of the same cell with nothing added. They can be tail states, and they and the film's own traps can lie on the miscoordinated atoms that a fast quench leaves. U is the level at which a charge gains an electron less that at which it loses one. It is given only at sites where every carrier is on or beside the defect, and the spin on the Al changes in both steps with no bond between anions made or broken, so its mean needn't be the difference of the mean levels. A carrier counts as spread if under about half of it lies in a sphere of 15 atoms' volume. So small a cell can't hold a shallow, hydrogen-like state. A state with no unpaired electron is spin-restricted. Each method has its own state of each charge, which is the lowest that it found, except that one with a spread carrier has to be 0.7 eV lower to count, and one with a carrier trapped elsewhere 0.5 eV. Charges that weren't tried can be lower, as the film itself can trap further carriers. A bond is any contact within 0.45 Å of the covalent radii's sum that no third atom bridges at over 80°. Formation energies have the Fermi level at the method's own valence edge, and exchange atoms with fcc Al. They leave out what the glass itself gained, where undoing the defect shows a gain. If the Al held all the change, its formal valence would be the charge. An atom's spin or share is that in its Voronoi cell.", "charges_tried": ["+3", "+2", "+1"], "site": "4 of 6", "place_angstrom": [6.87, 8.3, 2.39], "the_host_cells_atoms_by_number_of_bonds_in_r2scan": {"O": {"2": 1, "3": 5, "4": 33, "5": 22, "6": 2}, "Sr": {"6": 5, "7": 6, "8": 7, "9": 2, "11": 1}, "Ti": {"5": 8, "6": 13}}, "structure_before_relaxing_made_from_the_r2scan_host": {"lattice_angstrom": [[11.623, 0.086, 0.203], [0.08, 11.155, -0.234], [0.199, -0.234, 11.164]], "positions_angstrom": {"O1": [11.11, 8.14, 3.81], "O2": [3.4, 0.65, 3.55], "O3": [3.21, 3.46, 8.65], "O4": [3.97, 2.57, 1.75], "O5": [3.68, 6.94, 3.27], "O6": [11.49, 10.85, 5.06], "O7": [1.55, 6.43, 5.13], "O8": [6.95, 2.61, 6.33], "O9": [7.47, 6.14, 0.04], "O10": [7.49, 2.05, 10.64], "O11": [10.13, 10.28, 2.56], "O12": [7.24, 10.14, 2.81], "O13": [3.81, 10.5, 0.5], "O14": [6.5, 9.75, 10.36], "O15": [1.1, 6.54, 2.18], "O16": [7.29, 4.49, 8.95], "O17": [10.37, 5.46, 4.07], "O18": [10.84, 2.61, 5.48], "O19": [9.62, 5.87, 9.47], "O20": [6.92, 5.01, 4.86], "O21": [10.44, 7.16, 7.26], "O22": [8.85, 0.82, 4.83], "O23": [1.67, 3.46, 6.58], "O24": [8.97, 4.5, 6.59], "O25": [1.11, 10.82, 2.01], "O26": [4.11, 9.79, 8.97], "O27": [4.5, 1.27, 10.24], "O28": [3.69, 7.41, 7.59], "O29": [6.47, 0.23, 7.85], "O30": [5.44, 8.29, 1.17], "O31": [1.37, 2.44, 2.83], "O32": [5.07, 9.1, 5.41], "O33": [5.28, 3.84, 10.75], "O34": [1.53, -1.08, 10.09], "O35": [9.07, 6.86, 1.97], "O36": [2.56, 4.17, 11.43], "O37": [2.23, 0.94, 8.79], "O38": [6.06, 7.23, 9.67], "O39": [6.73, 4.07, 1.74], "O40": [2.04, 1.56, 0.28], "O41": [11.88, 12.34, 7.32], "O42": [1.95, 9.81, 7.21], "O43": [1.0, 7.49, 8.68], "O44": [10.41, 7.88, -0.2], "O45": [7.34, 1.69, 2.69], "O46": [6.11, 0.27, 5.12], "O47": [1.86, 9.1, 3.93], "O48": [3.98, 2.0, 6.27], "O49": [5.12, 4.59, 7.12], "O50": [0.36, 3.55, 9.21], "O51": [10.92, 9.75, 8.68], "O52": [8.57, 8.22, 9.12], "O53": [8.54, 11.24, 0.61], "O54": [9.89, 2.08, 2.1], "O55": [6.88, 7.75, 4.09], "O56": [3.34, 7.62, 10.31], "O57": [10.95, 5.43, 1.13], "O58": [10.36, 1.29, 10.52], "O59": [9.04, 1.12, 7.44], "O60": [7.16, 6.52, 7.28], "O61": [9.22, 3.81, 11.27], "O62": [7.91, 9.56, 5.97], "O63": [3.8, 4.24, 4.76], "Sr64": [2.61, 4.55, 2.73], "Sr65": [7.93, 8.8, 0.78], "Sr66": [4.36, 5.59, 9.25], "Sr67": [5.87, 0.79, 0.88], "Sr68": [6.24, 6.29, 2.4], "Sr69": [6.28, 8.84, 7.84], "Sr70": [0.44, 8.44, 6.09], "Sr71": [8.75, 7.08, 5.44], "Sr72": [4.78, 6.62, 5.5], "Sr73": [5.73, 2.47, 8.61], "Sr74": [0.3, 2.85, 11.68], "Sr75": [4.07, -0.26, 6.91], "Sr76": [9.58, 3.28, 8.81], "Sr77": [4.07, 9.48, 2.87], "Sr78": [11.09, 10.5, 0.31], "Sr79": [11.42, 5.0, 6.3], "Sr80": [5.34, 2.36, 4.06], "Sr81": [8.9, 3.42, 4.0], "Sr82": [13.21, 1.59, 5.3], "Sr83": [8.6, 10.82, 9.1], "Sr84": [1.09, 6.52, -0.32], "Ti85": [5.09, 8.64, 10.75], "Ti86": [7.66, 6.33, 9.13], "Ti87": [6.98, 4.16, 0.04], "Ti88": [10.41, 7.78, 8.99], "Ti89": [8.44, 0.3, 2.99], "Ti90": [7.17, 4.59, 6.58], "Ti91": [0.86, 10.81, 8.22], "Ti92": [10.32, 1.08, 6.12], "Ti93": [1.6, 2.68, 8.3], "Ti94": [11.67, 9.97, 3.46], "Ti95": [2.65, 8.35, 8.69], "Ti96": [6.72, 9.48, 4.64], "Ti97": [7.35, 0.8, 6.34], "Ti98": [3.55, 3.05, 0.04], "Ti99": [3.61, 3.7, 6.47], "Ti100": [8.92, 1.93, 0.59], "Ti101": [10.75, 6.55, 2.76], "Ti102": [1.93, 7.31, 3.64], "Ti103": [9.43, 5.97, 0.23], "Ti104": [2.33, 1.12, 2.14], "Ti105": [3.28, 11.07, 10.12], "Al106": [6.87, 8.3, 2.39]}}, "gap_in_hse06_ev": 4.8, "gap_in_r2scan_ev": 3.43, "levels": [{"charges": "+3/+2", "above_valence_edge_in_hse06_ev": 3.43, "below_conduction_edge_in_hse06_ev": 1.36, "above_valence_edge_in_r2scan_ev": 2.77, "notes_on_hse06": ["Here the spin changes on the atoms beside the Al, and hardly on the Al itself."]}, {"charges": "+2/+1", "above_valence_edge_in_hse06_ev": 3.88, "below_conduction_edge_in_hse06_ev": 0.91, "above_valence_edge_in_r2scan_ev": 3.22, "notes_on_hse06": ["Here a carrier lies mainly on the film's atoms beyond the defect's first neighbours at charge +1, in a trap that the film has anyway or that the defect made."]}], "vertical_levels": [{"from_charge": "+2", "to_charge": "+3", "above_valence_edge_in_hse06_ev": 2.16, "below_conduction_edge_in_hse06_ev": 2.63}], "states_in_hse06": [{"charge": "+3", "unpaired_electrons": 0, "lowest_of_the_charges_tried_at_fermi_levels": "below 3.43 eV", "formation_energy_in_r2scan_ev": -9.07, "correction_included_in_hse06_ev": 1.19, "bonds_of_the_added_Al": "O at 1.82, O at 1.83, O at 1.85, O at 1.86, O at 1.88 Å", "unpaired_electrons_tried_in_either_method": [0], "starts": {"HSE06": 1, "r²SCAN": 11}, "largest_force_ev_per_angstrom": 0.049, "relaxed_positions_of_atoms_that_moved_over_0.15_angstrom": {"O1": [10.7, 8.14, 3.91], "O3": [3.28, 3.4, 8.95], "O6": [11.5, 10.95, 4.79], "O7": [1.64, 6.51, 5.22], "O8": [6.86, 2.62, 6.15], "O9": [7.58, 6.18, 0.13], "O11": [10.18, 10.01, 2.37], "O12": [7.76, 9.93, 2.82], "O14": [6.4, 9.77, 10.22], "O15": [1.06, 6.49, 2.36], "O20": [6.81, 5.19, 4.91], "O21": [10.68, 7.02, 7.3], "O23": [1.73, 3.43, 6.76], "O30": [5.48, 8.43, 1.19], "O32": [5.33, 8.83, 5.21], "O35": [9.2, 7.21, 1.96], "O39": [6.83, 4.2, 1.85], "O41": [11.73, 12.02, 7.15], "O45": [7.15, 1.52, 2.7], "O46": [6.16, 0.13, 4.99], "O47": [1.75, 9.01, 3.77], "O52": [8.64, 8.13, 9.0], "O54": [9.72, 1.91, 2.08], "O55": [7.78, 7.9, 4.04], "O59": [8.96, 1.21, 7.31], "O60": [7.03, 6.45, 7.37], "O62": [7.95, 9.7, 6.11], "O63": [3.73, 4.11, 4.82], "Sr64": [2.8, 4.51, 2.66], "Sr65": [7.81, 8.83, 0.32], "Sr68": [6.45, 6.45, 2.58], "Sr70": [0.33, 8.53, 5.96], "Sr71": [8.83, 6.93, 5.85], "Sr72": [4.59, 6.5, 5.64], "Sr75": [4.11, -0.4, 6.8], "Sr80": [5.23, 2.21, 4.03], "Sr83": [8.69, 10.73, 8.8], "Ti88": [10.55, 7.71, 8.97], "Ti89": [8.53, 0.48, 2.82], "Ti93": [1.69, 2.72, 8.49], "Ti94": [11.8, 10.04, 3.31], "Ti96": [6.93, 9.5, 4.68], "Ti100": [8.9, 1.92, 0.4], "Ti102": [2.05, 7.23, 3.69], "Al106": [9.12, 8.67, 3.07]}}, {"charge": "+2", "unpaired_electrons": 1, "carriers": "on or beside the defect", "lowest_of_the_charges_tried_at_fermi_levels": "above 3.43 eV and below 3.88 eV", "formation_energy_in_r2scan_ev": -6.3, "correction_included_in_hse06_ev": 0.58, "bonds_of_the_added_Al": "O at 1.82, O at 1.83, O at 1.84, O at 1.86, O at 1.89 Å", "atoms_with_most_spin": [{"atom": "Ti101", "spin": 0.82, "from_the_added_atom_angstrom": 2.8, "bonds": "O at 1.77, O at 2.02, O at 2.04, O at 2.06, O at 2.12 Å"}], "other_minima": [{"uncorrected_energy_over_this_in_hse06_ev": 0.61, "unpaired_electrons": 1}], "unpaired_electrons_tried_in_either_method": [1], "starts": {"HSE06": 3, "r²SCAN": 24}, "largest_force_ev_per_angstrom": 0.028, "relaxed_positions_of_atoms_that_moved_over_0.15_angstrom": {"O1": [10.69, 8.25, 3.97], "O3": [3.25, 3.37, 8.85], "O4": [3.93, 2.47, 1.64], "O6": [11.54, 10.95, 4.89], "O8": [6.88, 2.62, 6.17], "O11": [10.18, 10.07, 2.39], "O12": [7.76, 9.96, 2.85], "O14": [6.39, 9.8, 10.23], "O15": [1.15, 6.42, 2.32], "O17": [10.25, 5.38, 4.18], "O20": [6.84, 5.2, 4.95], "O21": [10.65, 7.02, 7.33], "O30": [5.48, 8.46, 1.2], "O32": [5.33, 8.85, 5.22], "O35": [9.16, 7.31, 1.91], "O39": [6.7, 4.22, 1.85], "O41": [11.8, 12.17, 7.23], "O45": [7.17, 1.56, 2.71], "O46": [6.17, 0.15, 5.0], "O47": [1.73, 8.98, 3.76], "O54": [9.75, 1.91, 2.1], "O55": [7.78, 7.92, 4.04], "O60": [7.06, 6.46, 7.4], "O62": [7.96, 9.71, 6.11], "O63": [3.74, 4.11, 4.83], "Sr64": [2.88, 4.52, 2.62], "Sr65": [7.81, 8.89, 0.35], "Sr68": [6.46, 6.49, 2.56], "Sr71": [8.84, 6.9, 5.81], "Sr72": [4.59, 6.49, 5.63], "Sr75": [4.12, -0.4, 6.82], "Sr80": [5.25, 2.23, 4.05], "Sr83": [8.67, 10.78, 8.87], "Ti89": [8.54, 0.51, 2.84], "Ti96": [6.93, 9.51, 4.68], "Ti98": [3.52, 3.07, -0.1], "Ti100": [8.88, 1.98, 0.43], "Ti101": [10.76, 6.44, 2.87], "Ti102": [2.05, 7.19, 3.66], "Ti103": [9.49, 6.18, 0.25], "Al106": [9.14, 8.69, 3.09]}}, {"charge": "+1", "unpaired_electrons": 2, "carriers": "some trapped elsewhere in the film", "lowest_of_the_charges_tried_at_fermi_levels": "above 3.88 eV", "formation_energy_in_r2scan_ev": -3.08, "correction_included_in_hse06_ev": 0.3, "bonds_of_the_added_Al": "O at 1.81, O at 1.83, O at 1.84, O at 1.87, O at 1.88 Å", "atoms_with_most_spin": [{"atom": "Ti101", "spin": 0.83, "from_the_added_atom_angstrom": 2.8, "bonds": "O at 1.77, O at 2.02, O at 2.05, O at 2.06, O at 2.12 Å"}, {"atom": "Ti86", "spin": 0.81, "from_the_added_atom_angstrom": 5.8, "bonds": "O at 1.89, O at 2.05, O at 2.06, O at 2.11, O at 2.15, O at 2.19 Å"}], "other_minima": [{"uncorrected_energy_over_this_in_hse06_ev": 0.42, "unpaired_electrons": 0}], "unpaired_electrons_tried_in_either_method": [0, 2], "starts": {"HSE06": 2, "r²SCAN": 46}, "largest_force_ev_per_angstrom": 0.018, "relaxed_positions_of_atoms_that_moved_over_0.15_angstrom": {"O1": [10.66, 8.26, 3.99], "O3": [3.22, 3.34, 8.83], "O4": [3.93, 2.47, 1.59], "O6": [11.56, 10.96, 4.9], "O8": [6.9, 2.59, 6.19], "O11": [10.18, 10.07, 2.4], "O12": [7.76, 9.96, 2.86], "O14": [6.39, 9.83, 10.24], "O15": [1.15, 6.38, 2.33], "O17": [10.24, 5.38, 4.19], "O20": [6.81, 5.12, 4.9], "O21": [10.63, 7.05, 7.31], "O30": [5.48, 8.46, 1.2], "O31": [1.46, 2.53, 2.73], "O32": [5.31, 8.86, 5.23], "O35": [9.15, 7.31, 1.93], "O39": [6.63, 4.21, 1.79], "O45": [7.18, 1.57, 2.73], "O46": [6.18, 0.15, 5.01], "O47": [1.72, 8.96, 3.74], "O49": [5.06, 4.46, 7.18], "O50": [0.36, 3.41, 9.27], "O54": [9.75, 1.92, 2.11], "O55": [7.74, 7.91, 4.03], "O60": [6.95, 6.44, 7.29], "O62": [7.96, 9.68, 6.09], "O63": [3.7, 4.1, 4.82], "Sr64": [2.93, 4.51, 2.58], "Sr65": [7.82, 8.9, 0.36], "Sr68": [6.48, 6.47, 2.54], "Sr70": [0.34, 8.47, 5.97], "Sr71": [8.81, 6.93, 5.83], "Sr72": [4.62, 6.49, 5.64], "Sr81": [8.8, 3.45, 4.13], "Sr83": [8.67, 10.79, 8.9], "Ti89": [8.55, 0.52, 2.84], "Ti94": [11.77, 10.04, 3.38], "Ti96": [6.91, 9.51, 4.68], "Ti98": [3.5, 3.07, -0.17], "Ti99": [3.6, 3.56, 6.51], "Ti100": [8.88, 1.99, 0.44], "Ti101": [10.75, 6.45, 2.88], "Ti102": [2.04, 7.17, 3.67], "Ti103": [9.49, 6.19, 0.23], "Ti104": [2.42, 1.23, 2.03], "Al106": [9.12, 8.7, 3.1]}}]}